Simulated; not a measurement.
{"formula": "Sr3Mg2Sb4", "space_group": "C2/m", "property": "electric field gradients and quadrupole couplings", "method": {"name": "r²SCAN+rVV10", "program": "dft", "known_error": "In our tests on 74 crystals, 83 quadrupole couplings of various elements lay typically 10% from the measured ones, and within 25% four times in five, though small ones can be far off."}, "notes": ["The gradients are for atoms at rest. Vzz is the tensor's principal value of largest size. A coupling is the size of eQVzz/h, for the isotope's tabulated quadrupole moment Q (Stone, IAEA, INDC(NDS)-0833, 2021). A site's number counts its element's sites in the structure's order.", "Spin–orbit coupling is left out, which can move the gradients at and beside Sb. In our tests it moved some heavy elements' by next to nothing, and Bi's in Bi₂Se₃ by over half."], "caution": "Some of these results are doubtful; see the notes after them.", "values": {"sites": {"Sr1": {"Vzz_1e21_V_per_m2": 4.1, "asymmetry": 0.47, "isotope": "87Sr", "quadrupole_coupling_size_MHz": 30.3, "highest_NQR_line_MHz": 4.95}, "Sr2": {"Vzz_1e21_V_per_m2": 1.35, "asymmetry": 0.45, "isotope": "87Sr", "quadrupole_coupling_size_MHz": 9.97, "highest_NQR_line_MHz": 1.63}, "Mg": {"Vzz_1e21_V_per_m2": 0.42, "asymmetry": 0.7, "isotope": "25Mg", "quadrupole_coupling_size_MHz": 2.01, "highest_NQR_line_MHz": 0.56}, "Sb1": {"Vzz_1e21_V_per_m2": -3.58, "asymmetry": 0.45, "Vzz_axis": "at 43° to its shortest bond (to Mg)", "isotope": "121Sb", "quadrupole_coupling_size_MHz": 47.0, "highest_NQR_line_MHz": 13.6}, "Sb2": {"Vzz_1e21_V_per_m2": 42.7, "asymmetry": 0.15, "Vzz_axis": "along c (towards a neighbouring Sb)", "isotope": "121Sb", "quadrupole_coupling_size_MHz": 561, "highest_NQR_line_MHz": 167}}}, "structure": {"cell": {"a": 17.245, "b": 4.707, "c": 7.59, "beta": 112.28}, "sites": [["Sr", "2a", 0, 0, 0], ["Sr", "4i", 0.1392, 0, 0.5688], ["Mg", "4i", 0.3237, 0, 0.0199], ["Sb", "4i", 0.2094, 0, 0.2108], ["Sb", "4i", 0.4942, 0, 0.3075]], "relaxed_in": "r²SCAN+rVV10", "starting_structure": "a calculated one, made by putting other elements into a structure from the Materials Project or the Crystallography Open Database and relaxing it with the learned potential PET-OMat"}, "ground_state": {"method": "r²SCAN+rVV10", "program": "dft", "energy_above_hull_meV_per_atom": 27, "magnetic_order": "none"}, "notes_on_the_results": {"notes": ["By Löwdin's projections, Sb1's p orbital along the axis of Vzz holds 1.48 electrons, and the two across it 1.48 each on average; Sb2's p orbital along the axis of Vzz holds 0.97 electrons, and the two across it 1.46 each on average. These counts move charge from anions to cations, so they compare only between sites with like neighbours, and to about 0.03 electron. In our tests such counts followed large changes of a gradient, but not always those of about 10%.", "At Sr1, Sr2 and Mg, a coarser mesh of k-points may change the gradient by up to a quarter, or by 0.04 × 10²¹ V/m² where it is small."]}, "run_times": {"this_property": ["r²SCAN+rVV10 single point with electric field gradients, 2 runs (9 atoms): 18 s (648 k-points) and 37 s (1,536 k-points) on 16 vCPUs (AMD EPYC).", "r²SCAN+rVV10 single point (9 atoms, 392 k-points): 22 s on 16 vCPUs (AMD EPYC).", "Together these used 21 vCPU-minutes."]}}